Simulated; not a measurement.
{"material": "amorphous Y₀.₇B₀.₃O₁.₀₉N₀.₂₇ on 4H-SiC", "family": "amorphous insulators on GaN and silicon carbide", "design": {"channel": "4H-SiC", "host": "Y", "guest": "B", "share": 0.3, "nitrogen": 0.2}, "what": "one cell of amorphous Y₀.₇B₀.₃O₁.₀₉N₀.₂₇", "formula": "Y33B14N13O51", "method": "Quenched from the melt with the learned potential PET-MAD, which also gave the vibrations, and relaxed with its cell in r²SCAN (our DFT code). The gap with vibrations is from one snapshot, so its difference from the gap at rest is noisy. A gap is at Γ. It passes over one filled level for every 20 anions, and up to as many empty ones that are spread over fewer than ten atoms. The optical permittivity is from r²SCAN in VASP.", "check_against_measurements": {"summary": "Barriers for holes were compared with 18 photoemission values from three groups, mostly of simple oxides on GaN. A change of insulator within one group's values was 0.63 eV off, against 1.03 eV for predicting no change, but among the metal oxides alone it was hardly better than predicting no change. Barriers for electrons failed the same check (1.6 eV off, no better than no change), and oxynitrides, the interface's own dipole and the other properties are unchecked.", "properties": {"barrier for holes": {"bar": "missed, with an error in a change of 0.63 eV, where 0.5 was allowed and predicting no change gives 1.03", "least_change_taken_as_resolved": "0.65 eV"}}, "failed": {"barrier for electrons": "an error in a change of 1.63 eV, against a bar of 0.50 and 1.60 for predicting no change"}}, "known_limit": "Against 12 measured cases on GaN and SiC, ten of this method's conduction edges were within about 0.8 eV, as often high as low. MgO's was about 3 eV too low, and that of an oxide of Al and Ti 1.5 eV too high. So a change in the barrier for electrons between insulators was no better than predicting none.", "caveats": ["By our own rule, a cell is partly crystallised if its cations' strongest Bragg peak is over half a perfect crystal's. Glassy ones have 0.15 to 0.4 of it, and some lie between.", "The hybrid's gaps of these glasses can miss those of real films by about 2 eV either way. Silica's is 9.9 eV against a measured 8.9 (Afanas'ev and Stesmans, 2000), and MgO's barriers on GaN are 2.3 eV for holes and 0.1 for electrons, against a measured 1.2 and 2.8 (Supardan and colleagues, 2019)."], "quench_ps": 13.8, "partly_crystallised": false, "density_g_cm3": 4.378, "optical_permittivity_zz": 3.842, "gap_ev": {"r2scan": 3.232, "hse06": 4.057, "dielectric_dependent_pbe0": 4.869, "dielectric_dependent_pbe0_with_vibrations": 4.621}, "cations": {"B": {"anions_around": 3.0, "median_bond_angstrom": 1.414}, "Y": {"anions_around": 6.364, "median_bond_angstrom": 2.319}}, "largest_force_left_ev_angstrom": 0.03, "structure_from_learned_potential": {"lattice_angstrom": [[11.632, 0.0, 0.0], [0.0, 11.632, 0.0], [0.0, 0.0, 11.632]], "sites_fractional": [["B", 0.9017, 0.2185, 0.5823], ["O", 0.6527, 0.1871, 0.9687], ["Y", 0.1689, 0.098, 0.2025], ["Y", 0.8858, 0.12, 0.3667], ["Y", 0.6661, 0.9315, 0.2973], ["B", 0.5491, 0.5017, 0.376], ["B", 0.0952, 0.2835, 0.678], ["O", 0.7672, 0.8778, 0.1185], ["O", 0.261, 0.1813, 0.3542], ["N", 0.3668, 0.6358, 0.7864], ["O", 0.081, 0.0298, 0.6777], ["Y", 0.1289, 0.8192, 0.6546], ["Y", 0.4398, 0.8187, 0.802], ["O", 0.1934, 0.7458, 0.8482], ["O", 0.056, 0.6193, 0.1018], ["N", 0.9634, 0.2635, 0.6871], ["O", 0.5142, 0.8664, 0.2108], ["Y", 0.0333, 0.6572, 0.9247], ["O", 0.8294, 0.6593, 0.9253], ["B", 0.6172, 0.1949, 0.0812], ["O", 0.436, 0.7104, 0.6047], ["N", 0.3979, 0.8287, 0.9898], ["B", 0.2632, 0.6475, 0.8547], ["Y", 0.2731, 0.0913, 0.6981], ["O", 0.7073, 0.5917, 0.6591], ["O", 0.6441, 0.7912, 0.8129], ["O", 0.4606, 0.176, 0.3791], ["O", 0.9667, 0.5413, 0.7864], ["O", 0.0528, 0.4116, 0.2013], ["O", 0.766, 0.8197, 0.588], ["Y", 0.9242, 0.5455, 0.2206], ["Y", 0.5764, 0.1888, 0.7897], ["O", 0.6055, 0.233, 0.6058], ["O", 0.7774, 0.336, 0.7599], ["O", 0.737, 0.643, 0.1884], ["Y", 0.6429, 0.4196, 0.6546], ["B", 0.8547, 0.385, 0.4238], ["Y", 0.3989, 0.2767, 0.2189], ["Y", 0.2062, 0.4877, 0.116], ["N", 0.5681, 0.6054, 0.3071], ["N", 0.9143, 0.2741, 0.9036], ["O", 0.6969, 0.0907, 0.3961], ["Y", 0.7778, 0.0463, 0.0149], ["B", 0.9641, 0.888, 0.8877], ["O", 0.631, 0.0946, 0.1465], ["O", 0.0116, 0.8494, 0.99], ["B", 0.2128, 0.661, 0.4941], ["Y", 0.45, 0.7041, 0.1465], ["Y", 0.0386, 0.1339, 0.8494], ["Y", 0.6555, 0.4595, 0.1693], ["O", 0.2741, 0.4003, 0.2655], ["Y", 0.8259, 0.457, 0.9077], ["N", 0.2329, 0.63, 0.6152], ["O", 0.7249, 0.734, 0.3703], ["Y", 0.0527, 0.5192, 0.6073], ["Y", 0.7006, 0.9975, 0.5749], ["B", 0.9984, 0.0178, 0.5925], ["O", 0.0362, 0.2057, 0.2971], ["Y", 0.9426, 0.8848, 0.1786], ["O", 0.0153, 0.9196, 0.5288], ["O", 0.9796, 0.8182, 0.7946], ["O", 0.2314, 0.5633, 0.9297], ["O", 0.9003, 0.0862, 0.1512], ["O", 0.1996, 0.0273, 0.8818], ["N", 0.2295, 0.7786, 0.4561], ["O", 0.9045, 0.988, 0.8831], ["O", 0.3393, 0.073, 0.5123], ["N", 0.8413, 0.2829, 0.4938], ["O", 0.4059, 0.1404, 0.8226], ["N", 0.3395, 0.1117, 0.1113], ["O", 0.9465, 0.4618, 0.4275], ["O", 0.9727, 0.7298, 0.2894], ["O", 0.6349, 0.9331, 0.9494], ["Y", 0.1605, 0.7307, 0.2837], ["N", 0.8269, 0.4313, 0.0922], ["Y", 0.2821, 0.2077, 0.9513], ["Y", 0.6288, 0.2597, 0.4244], ["Y", 0.9557, 0.2757, 0.1057], ["O", 0.313, 0.9007, 0.6812], ["O", 0.9811, 0.6923, 0.597], ["Y", 0.4349, 0.4895, 0.912], ["Y", 0.1314, 0.3538, 0.3725], ["O", 0.1115, 0.1905, 0.0405], ["O", 0.5696, 0.8889, 0.4732], ["O", 0.3443, 0.3723, 0.0298], ["O", 0.1238, 0.3383, 0.5734], ["O", 0.5282, 0.4005, 0.3178], ["O", 0.1419, 0.9072, 0.1847], ["O", 0.5401, 0.389, 0.8045], ["B", 0.3443, 0.6528, 0.6626], ["Y", 0.8316, 0.7061, 0.7288], ["O", 0.556, 0.585, 0.0307], ["N", 0.9024, 0.0931, 0.5657], ["Y", 0.692, 0.7421, 0.0089], ["N", 0.6193, 0.9965, 0.7465], ["B", 0.8855, 0.2876, 0.7845], ["O", 0.5689, 0.4966, 0.492], ["Y", 0.3819, 0.8835, 0.5059], ["B", 0.6779, 0.6619, 0.2899], ["Y", 0.6154, 0.6981, 0.5294], ["B", 0.6403, 0.913, 0.8296], ["N", 0.1727, 0.2481, 0.7646], ["O", 0.155, 0.5795, 0.4262], ["O", 0.5732, 0.2924, 0.1255], ["O", 0.7697, 0.4002, 0.3386], ["B", 0.3545, 0.144, 0.418], ["Y", 0.9014, 0.7882, 0.454], ["O", 0.8585, 0.9357, 0.3407], ["Y", 0.479, 0.9864, 0.0715], ["Y", 0.2143, 0.888, 0.9956], ["O", 0.2862, 0.6466, 0.1801]]}, "structure_after_r2scan": {"lattice_angstrom": [[11.917, 0.034, 0.044], [0.034, 11.364, 0.375], [0.044, 0.375, 11.45]], "sites_fractional": [["B", 0.9055, 0.2216, 0.5896], ["O", 0.6504, 0.2383, 0.9802], ["Y", 0.1845, 0.0955, 0.2076], ["Y", 0.8873, 0.121, 0.3709], ["Y", 0.6708, 0.9415, 0.2712], ["B", 0.552, 0.512, 0.3734], ["B", 0.1007, 0.2764, 0.6802], ["O", 0.7815, 0.8981, 0.093], ["O", 0.2671, 0.1837, 0.3599], ["N", 0.3489, 0.6099, 0.8012], ["O", 0.0864, 0.0211, 0.6829], ["Y", 0.1237, 0.8124, 0.6566], ["Y", 0.4345, 0.801, 0.8007], ["O", 0.1804, 0.7272, 0.8525], ["O", 0.0608, 0.6348, 0.1104], ["N", 0.9706, 0.2643, 0.6938], ["O", 0.5603, 0.8509, 0.1538], ["Y", 0.0141, 0.6456, 0.9288], ["O", 0.8203, 0.6561, 0.9249], ["B", 0.6226, 0.2051, 0.094], ["O", 0.43, 0.6952, 0.617], ["N", 0.3971, 0.8342, 0.9821], ["B", 0.2376, 0.6175, 0.8563], ["Y", 0.2813, 0.075, 0.722], ["O", 0.6984, 0.5864, 0.6746], ["O", 0.6333, 0.8085, 0.8385], ["O", 0.4612, 0.1788, 0.392], ["O", 0.9457, 0.5308, 0.7865], ["O", 0.0594, 0.4177, 0.2062], ["O", 0.7524, 0.825, 0.5884], ["Y", 0.9285, 0.5511, 0.2287], ["Y", 0.5753, 0.1793, 0.7896], ["O", 0.613, 0.2124, 0.6005], ["O", 0.7798, 0.3055, 0.7633], ["O", 0.7494, 0.6508, 0.1924], ["Y", 0.6704, 0.4047, 0.6404], ["B", 0.853, 0.3932, 0.4288], ["Y", 0.4035, 0.2851, 0.223], ["Y", 0.2062, 0.4997, 0.1143], ["N", 0.574, 0.6168, 0.2986], ["N", 0.9124, 0.2557, 0.915], ["O", 0.6975, 0.0968, 0.3827], ["Y", 0.7863, 0.0821, 0.9951], ["B", 0.9584, 0.8867, 0.8828], ["O", 0.6297, 0.0858, 0.1272], ["O", 0.0096, 0.847, 0.9858], ["B", 0.2139, 0.656, 0.4982], ["Y", 0.4545, 0.7021, 0.1356], ["Y", 0.0509, 0.1245, 0.8636], ["Y", 0.6691, 0.4658, 0.173], ["O", 0.2777, 0.4092, 0.2658], ["Y", 0.8101, 0.4429, 0.9059], ["N", 0.2269, 0.6201, 0.6228], ["O", 0.7305, 0.7264, 0.3794], ["Y", 0.0453, 0.5108, 0.6106], ["Y", 0.6622, 0.9982, 0.5609], ["B", 0.0055, 0.0188, 0.5957], ["O", 0.0433, 0.1974, 0.2998], ["Y", 0.9457, 0.8983, 0.1698], ["O", 0.0175, 0.924, 0.5255], ["O", 0.9697, 0.8142, 0.7921], ["O", 0.1819, 0.5291, 0.9178], ["O", 0.8969, 0.1, 0.1461], ["O", 0.204, 0.017, 0.9004], ["N", 0.2369, 0.7764, 0.4553], ["O", 0.9035, 0.9918, 0.8748], ["O", 0.3387, 0.0733, 0.5287], ["N", 0.8335, 0.292, 0.5069], ["O", 0.413, 0.1326, 0.8564], ["N", 0.3516, 0.1234, 0.1189], ["O", 0.9455, 0.467, 0.4287], ["O", 0.9735, 0.738, 0.2956], ["O", 0.6412, 0.0092, 0.8938], ["Y", 0.1573, 0.7304, 0.2864], ["N", 0.8389, 0.4375, 0.0915], ["Y", 0.2844, 0.2262, 0.955], ["Y", 0.6265, 0.264, 0.4129], ["Y", 0.9685, 0.2797, 0.1105], ["O", 0.2998, 0.8845, 0.6895], ["O", 0.976, 0.6886, 0.5979], ["Y", 0.4667, 0.4808, 0.904], ["Y", 0.1383, 0.3483, 0.3742], ["O", 0.1238, 0.1975, 0.0463], ["O", 0.5583, 0.8855, 0.4503], ["O", 0.3609, 0.3862, 0.0306], ["O", 0.1262, 0.3331, 0.5713], ["O", 0.5207, 0.4139, 0.3198], ["O", 0.1404, 0.91, 0.1819], ["O", 0.5521, 0.3779, 0.785], ["B", 0.3348, 0.6361, 0.6738], ["Y", 0.8274, 0.7019, 0.73], ["O", 0.5671, 0.582, 0.0284], ["N", 0.9135, 0.0989, 0.5685], ["Y", 0.6991, 0.754, 0.0182], ["N", 0.5466, 0.9667, 0.7127], ["B", 0.8905, 0.273, 0.7924], ["O", 0.582, 0.4995, 0.4896], ["Y", 0.3793, 0.8805, 0.5162], ["B", 0.685, 0.6675, 0.2918], ["Y", 0.6105, 0.6971, 0.533], ["B", 0.6126, 0.9284, 0.8102], ["N", 0.179, 0.2401, 0.7677], ["O", 0.155, 0.5768, 0.4313], ["O", 0.5952, 0.283, 0.1745], ["O", 0.7719, 0.415, 0.3404], ["B", 0.3564, 0.1463, 0.4303], ["Y", 0.8953, 0.7958, 0.4557], ["O", 0.8513, 0.941, 0.3305], ["Y", 0.4738, 0.0035, 0.0337], ["Y", 0.2112, 0.8533, 0.0036], ["O", 0.2792, 0.6733, 0.157]]}, "run_times": ["r²SCAN and HSE06 on the channel's crystal in our DFT code (8 atoms): 8 s on 16 vCPUs (Intel Xeon).", "melt, quench and vibrations of the glass with PET-MAD, 6 runs (111 atoms): 1,964 to 2,758 s each on 4 vCPUs (AMD EPYC).", "r²SCAN relaxation of the glass in our DFT code, 6 runs (111 atoms): 169 to 713 s each on 16 vCPUs (Intel Xeon).", "levels of the glass in our DFT code, once with HSE06 and twice with dielectric-dependent PBE0, 6 runs (111 atoms): 288 to 372 s each on 16 vCPUs (Intel Xeon).", "melt and quench of the insulator on the channel with PET-MAD, 10 runs (283 atoms): 841 to 4,399 s each on 16 vCPUs (AMD EPYC, Intel Xeon).", "r²SCAN relaxation of the stack in our DFT code, 10 runs (379 atoms): 277 to 618 s each on 16 vCPUs (Intel Xeon)."]}